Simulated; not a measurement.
{"material": "amorphous SiO₂/largely crystalline HfO₂ with an oxide layer of 75% V and 25% Mg", "family": "dipole layers between amorphous silica and largely crystalline hafnia", "design": {"dopant": "Mg", "codopant": "V", "share": 75}, "added_cations_1e14_per_cm2": {"Mg": 1.81, "V": 5.44}, "method": "Learned potentials made this structure. NEP89 quenched the two films, and PET-MAD relaxed them, and then, with every mass set to 25 u, melted the middle of the stack at 5000 K, held it at 3200 K for 4.5 ps, cooled it to 1400 K in 9 ps and then to 100 K, and relaxed it. r²SCAN at 500 eV (PAW, Γ point, dipole correction) then relaxed it for up to 12 steps, towards 0.12 eV/Å. Atoms tagged 0 stayed where the potentials put them, and those tagged 2 moved as one body. The undoped stacks' and crystalline oxides' values were calculated beforehand in the DFT code, with the same PAW files. A threshold shift is the vacuum step of a blank, which is the same stack with a layer of HfO₂, less this stack's.", "check_against_measurements": "This method missed its check: for six elements, differences between mean shifts were 0.32 V off, where 0.25 was allowed and predicting no change gives 0.44. That supports a large change's direction, and not its size. The other quantities are unchecked. No measured shift was compared for V.", "limits": "There is no silicon channel, gate metal or fixed charge, and the layer was put at the interface by hand. The potentials have no explicit long-range electrostatics. PET-MAD's energies favour large dipoles more than r²SCAN's do, so it probably exaggerates differences between layers. The slab's free faces can set its gap. The melt's height is fixed by an assumed volume for each oxide, which the added thickness mostly repeats.", "note": "This is one small glass. Its step scatters from glass to glass by 0.6 to 1.2 V, depending on the layer, so only the mean of many is a prediction. A state's shares are as the DFT code divides it among the atoms, and another division would give other shares.", "zero_of_the_shifts": "The blank only adds HfO₂ to HfO₂, which should shift nothing, yet its vacuum step lies 0.26 ± 0.05 V from that of the stack with no layer, for an unknown cause. So the zero of these shifts is unsure by about that much, and those from the blank were mostly more negative than the measured ones. This layer's mean shift is negative from the blank and positive from the stack with no layer, so the calculation doesn't show which way it moves a threshold.", "threshold_shift_of_all_cells_V": {"mean": -0.154, "standard_error": 0.07, "cells": 122, "mean_from_the_stack_with_no_layer": 0.121}, "r2SCAN": {"vacuum_step_hafnia_less_silica_eV": -1.451, "slab_gap_eV": 1.532, "highest_filled_state_shares": {"Si": 0.03, "O": 0.92, "Hf": 0.0, "V": 0.02, "Mg": 0.02}, "lowest_empty_state_shares": {"Si": 0.0, "O": 0.21, "Hf": 0.03, "V": 0.76, "Mg": 0.0}, "threshold_shift_V": -0.089, "largest_force_left_eV_per_angstrom": 0.064, "dopants": {"Mg": {"effective_coordination_number": 4.24, "oxygen_bond_angstrom": 2.025, "share_of_its_oxygens_on_Si": 0.5, "share_of_its_oxygens_on_Hf": 0.4}, "V": {"effective_coordination_number": 3.67, "oxygen_bond_angstrom": 1.707, "share_of_its_oxygens_on_Si": 0.3, "share_of_its_oxygens_on_Hf": 0.52}}, "Si_O_Si_bridges": 39, "oxygens_on_one_Si": 18, "O_O_bonds": 0}, "structure_from_the_learned_potentials": {"cell_angstrom": [10.5, 10.5, 30.0], "elements": "Si O Si O O O O Si Si Si O Si Si O O O O O Si O O O Si Si O O Si O O Si Si O Si O O O O O Si O O Si O O O O O Si Si O O O O Si Si O O O O O O Si Si O O O O Si O Si O O O Hf Hf O Hf Hf O Hf Hf O O O O O O O O O Hf Hf Hf O O O O O O O Hf Hf Hf Hf O O O O Hf O O O Hf O O Hf O O O O O Hf O O O O O Hf O O O O Hf O Hf Hf Hf Hf O O O O O Hf O O O V Mg V V V O O O O O V O O O O Mg O O O O O V", "tags": "1111100100001101100111010101011000010011100001010010110000011100101110112221112112112111112221111212111212121111121222121121221211121111121112211111111111111111111111111", "positions_angstrom": [[6.626, 6.635, 9.885], [0.427, 0.604, 12.402], [1.494, 7.546, 11.368], [1.83, 7.189, 12.884], [7.011, 0.777, 9.513], [4.228, 0.771, 6.106], [3.615, 0.023, 8.46], [9.553, 6.388, 10.039], [8.544, 1.323, 6.222], [1.654, 8.799, 6.726], [7.317, 7.693, 6.203], [6.32, 3.353, 6.258], [9.418, 4.146, 11.921], [6.276, 5.665, 11.101], [10.498, 6.438, 8.647], [6.772, 3.214, 10.402], [9.363, 4.806, 10.412], [3.289, 8.769, 6.557], [4.272, 9.977, 7.075], [3.217, 10.237, 13.045], [10.376, 5.536, 16.912], [7.946, 4.443, 12.565], [1.027, 1.058, 5.937], [6.12, 2.172, 9.327], [3.034, 5.487, 8.123], [4.491, 2.246, 9.732], [7.544, 6.204, 6.846], [8.132, 7.224, 10.335], [8.376, 9.32, 8.086], [6.631, 4.213, 11.675], [9.518, 9.821, 17.264], [3.107, 3.1, 7.232], [0.102, 6.146, 7.067], [7.594, 2.522, 5.673], [7.888, 10.376, 5.806], [9.368, 2.518, 11.834], [9.104, 5.886, 6.538], [1.35, 9.315, 8.268], [3.274, 3.254, 10.19], [9.621, 10.448, 10.131], [0.012, 6.968, 11.157], [2.081, 4.222, 7.767], [1.308, 1.248, 7.543], [0.946, 4.78, 6.76], [2.177, 1.953, 5.159], [2.822, 2.872, 11.746], [8.712, 1.345, 7.866], [3.772, 9.584, 14.358], [7.343, 9.203, 6.806], [6.665, 4.953, 6.265], [9.694, 6.582, 14.62], [1.139, 9.95, 5.679], [4.976, 2.524, 16.68], [3.667, 6.099, 9.534], [8.544, 0.18, 8.99], [5.803, 9.532, 7.198], [6.145, 2.661, 7.736], [0.892, 7.412, 6.418], [7.179, 6.339, 8.424], [0.15, 4.64, 12.817], [1.92, 3.524, 9.285], [5.491, 4.005, 17.09], [2.012, 0.276, 8.654], [4.918, 3.121, 5.421], [2.564, 6.973, 10.298], [10.025, 1.533, 5.577], [1.603, 0.853, 10.084], [0.526, 10.467, 10.956], [3.955, 4.728, 10.388], [3.613, 2.255, 5.932], [5.042, 7.015, 9.464], [2.675, 9.794, 15.648], [2.14, 9.578, 22.992], [9.146, 7.906, 24.122], [0.407, 5.47, 22.514], [3.825, 6.356, 20.381], [9.158, 2.543, 21.839], [8.329, 2.224, 16.53], [9.155, 4.48, 23.02], [3.618, 5.767, 18.41], [5.779, 7.912, 20.508], [7.397, 6.661, 24.25], [5.569, 1.537, 20.05], [7.442, 1.084, 21.728], [5.644, 1.514, 23.697], [3.816, 1.05, 21.75], [9.301, 1.421, 19.975], [7.097, 3.994, 16.837], [5.76, 9.624, 19.201], [6.376, 8.88, 16.482], [3.887, 0.178, 23.529], [7.388, 0.178, 23.541], [5.643, 7.914, 24.116], [7.791, 6.453, 16.666], [2.214, 1.54, 19.883], [2.35, 9.527, 19.067], [0.346, 9.012, 20.578], [3.898, 9.1, 24.832], [3.904, 3.594, 21.453], [9.147, 1.51, 23.713], [0.572, 0.39, 19.701], [1.075, 5.861, 14.127], [1.851, 8.568, 16.987], [3.907, 5.473, 22.513], [0.428, 6.3, 20.628], [2.146, 1.514, 23.695], [7.302, 6.24, 20.539], [2.135, 7.007, 22.316], [7.541, 5.484, 18.567], [5.443, 4.548, 18.656], [7.304, 1.467, 18.01], [3.97, 8.931, 20.841], [2.156, 2.568, 21.873], [5.657, 4.487, 23.01], [1.906, 7.021, 15.674], [0.386, 0.176, 23.54], [5.637, 7.006, 22.31], [3.896, 6.659, 24.253], [3.437, 2.514, 14.214], [0.392, 9.096, 24.841], [5.91, 7.207, 18.581], [7.412, 0.499, 19.671], [7.386, 9.099, 24.841], [4.469, 8.181, 14.388], [2.156, 4.484, 23.011], [0.397, 6.655, 24.259], [7.406, 3.567, 21.451], [7.412, 5.47, 22.512], [0.415, 3.615, 21.32], [7.484, 8.936, 20.833], [0.5, 10.388, 17.678], [5.645, 9.579, 22.98], [3.928, 0.276, 19.829], [2.166, 4.497, 18.615], [0.286, 5.216, 18.897], [9.143, 7.897, 20.41], [5.653, 2.567, 21.868], [2.142, 7.91, 24.121], [4.3, 0.085, 17.641], [9.01, 4.278, 19.036], [0.494, 1.073, 21.751], [9.149, 7.003, 22.314], [9.14, 9.574, 22.995], [2.166, 7.908, 20.403], [9.187, 6.824, 18.766], [5.461, 3.687, 12.698], [1.309, 9.094, 11.056], [4.01, 1.113, 16.312], [2.125, 1.266, 13.076], [9.374, 1.473, 13.282], [3.77, 3.67, 13.106], [1.039, 2.604, 15.872], [8.806, 0.257, 16.213], [8.779, 9.568, 18.708], [3.844, 7.755, 17.252], [8.413, 0.257, 13.03], [4.802, 0.326, 15.031], [5.352, 8.703, 17.642], [4.476, 5.145, 16.482], [8.54, 2.391, 14.533], [0.6, 1.687, 14.524], [10.122, 8.397, 16.637], [3.872, 6.594, 15.202], [1.388, 4.134, 15.343], [10.221, 2.703, 16.993], [1.797, 7.037, 18.58], [3.238, 5.149, 13.734], [2.414, 1.822, 16.639], [9.391, 6.734, 16.268]]}, "structure_after_r2SCAN": {"cell_angstrom": [10.5, 10.5, 30.0], "elements": "Si O Si O O O O Si Si Si O Si Si O O O O O Si O O O Si Si O O Si O O Si Si O Si O O O O O Si O O Si O O O O O Si Si O O O O Si Si O O O O O O Si Si O O O O Si O Si O O O Hf Hf O Hf Hf O Hf Hf O O O O O O O O O Hf Hf Hf O O O O O O O Hf Hf Hf Hf O O O O Hf O O O Hf O O Hf O O O O O Hf O O O O O Hf O O O O Hf O Hf Hf Hf Hf O O O O O Hf O O O V Mg V V V O O O O O V O O O O Mg O O O O O V", "tags": "1111100100001101100111010101011000010011100001010010110000011100101110112221112112112111112221111212111212121111121222121121221211121111121112211111111111111111111111111", "positions_angstrom": [[6.657, 6.621, 9.897], [0.52, 0.537, 12.437], [1.549, 7.561, 11.367], [1.944, 7.186, 12.866], [7.019, 0.76, 9.516], [4.228, 0.771, 6.106], [3.615, 0.023, 8.46], [9.601, 6.412, 10.062], [8.544, 1.323, 6.222], [1.654, 8.799, 6.726], [7.317, 7.693, 6.203], [6.32, 3.353, 6.258], [9.571, 4.178, 11.971], [6.352, 5.626, 11.108], [10.498, 6.438, 8.647], [6.898, 3.214, 10.344], [9.479, 4.83, 10.462], [3.289, 8.769, 6.557], [4.272, 9.977, 7.075], [3.374, 10.132, 13.135], [10.796, 5.418, 16.908], [8.066, 4.418, 12.571], [1.027, 1.058, 5.937], [6.164, 2.174, 9.319], [3.034, 5.487, 8.123], [4.548, 2.254, 9.746], [7.544, 6.204, 6.846], [8.162, 7.217, 10.332], [8.376, 9.32, 8.086], [6.772, 4.179, 11.644], [9.961, 9.682, 17.348], [3.107, 3.1, 7.232], [0.102, 6.146, 7.067], [7.594, 2.522, 5.673], [7.888, 10.376, 5.806], [9.574, 2.551, 11.886], [9.104, 5.886, 6.538], [1.35, 9.315, 8.268], [3.312, 3.249, 10.179], [9.636, 10.454, 10.136], [0.044, 7.039, 11.17], [2.081, 4.222, 7.767], [1.308, 1.248, 7.543], [0.946, 4.78, 6.76], [2.177, 1.953, 5.159], [2.905, 2.832, 11.739], [8.712, 1.345, 7.866], [4.048, 9.473, 14.388], [7.343, 9.203, 6.806], [6.665, 4.953, 6.265], [9.992, 6.552, 14.692], [1.139, 9.95, 5.679], [5.426, 2.335, 16.695], [3.686, 6.092, 9.533], [8.544, 0.18, 8.99], [5.803, 9.532, 7.198], [6.145, 2.661, 7.736], [0.892, 7.412, 6.418], [7.179, 6.339, 8.424], [0.302, 4.686, 12.862], [1.945, 3.518, 9.291], [5.916, 3.829, 17.095], [2.012, 0.276, 8.654], [4.918, 3.121, 5.421], [2.573, 6.965, 10.272], [10.025, 1.533, 5.577], [1.604, 0.87, 10.08], [0.551, 10.456, 10.951], [3.976, 4.725, 10.394], [3.613, 2.255, 5.932], [5.07, 6.995, 9.505], [3.072, 9.652, 15.772], [2.625, 9.26, 23.085], [9.631, 7.589, 24.215], [0.892, 5.152, 22.607], [4.267, 6.08, 20.426], [9.644, 2.233, 21.96], [8.824, 2.114, 16.657], [9.64, 4.163, 23.112], [4.05, 5.559, 18.43], [6.248, 7.639, 20.606], [7.882, 6.344, 24.343], [6.039, 1.28, 20.15], [7.919, 0.779, 21.824], [6.129, 1.197, 23.789], [4.309, 0.749, 21.854], [9.796, 1.165, 20.088], [7.528, 3.836, 16.882], [6.234, 9.383, 19.284], [6.812, 8.694, 16.569], [4.372, -0.138, 23.622], [7.873, -0.139, 23.634], [6.128, 7.598, 24.209], [8.179, 6.3, 16.774], [2.701, 1.282, 20.003], [2.802, 9.285, 19.192], [0.803, 8.718, 20.669], [4.384, 8.784, 24.925], [4.39, 3.294, 21.563], [9.632, 1.193, 23.805], [1.066, 0.122, 19.821], [1.368, 5.823, 14.151], [2.26, 8.4, 17.082], [4.392, 5.156, 22.605], [0.903, 5.975, 20.697], [2.63, 1.197, 23.787], [7.76, 5.943, 20.619], [2.62, 6.69, 22.408], [7.972, 5.253, 18.621], [5.85, 4.339, 18.67], [7.804, 1.348, 18.139], [4.446, 8.648, 20.929], [2.646, 2.262, 21.991], [6.142, 4.17, 23.102], [2.284, 6.918, 15.705], [0.871, -0.141, 23.632], [6.122, 6.689, 22.403], [4.381, 6.342, 24.346], [3.651, 2.471, 14.159], [0.877, 8.779, 24.934], [6.35, 6.981, 18.653], [7.895, 0.286, 19.733], [7.871, 8.782, 24.934], [4.76, 8.075, 14.377], [2.641, 4.167, 23.104], [0.882, 6.338, 24.352], [7.897, 3.264, 21.55], [7.896, 5.154, 22.605], [0.897, 3.285, 21.473], [7.956, 8.637, 20.933], [0.955, 10.202, 17.79], [6.13, 9.262, 23.073], [4.408, 0.018, 19.923], [2.599, 4.288, 18.595], [0.727, 5.017, 18.874], [9.61, 7.605, 20.532], [6.143, 2.259, 21.98], [2.628, 7.592, 24.214], [4.749, -0.124, 17.724], [9.466, 4.046, 19.015], [0.985, 0.752, 21.856], [9.634, 6.686, 22.407], [9.625, 9.256, 23.088], [2.634, 7.619, 20.498], [9.633, 6.603, 18.846], [5.617, 3.574, 12.636], [1.392, 9.114, 11.043], [4.432, 0.919, 16.396], [2.307, 1.166, 13.037], [9.538, 1.453, 13.291], [3.937, 3.619, 13.048], [1.508, 2.529, 15.856], [9.294, 0.16, 16.3], [9.192, 9.374, 18.757], [4.275, 7.574, 17.316], [8.452, 0.361, 12.984], [5.114, 0.214, 15.015], [5.796, 8.475, 17.735], [4.902, 4.975, 16.486], [8.864, 2.326, 14.652], [0.953, 1.652, 14.54], [10.537, 8.256, 16.72], [4.236, 6.463, 15.208], [1.77, 4.082, 15.334], [10.739, 2.604, 17.031], [2.227, 6.824, 18.64], [3.478, 5.127, 13.687], [2.881, 1.698, 16.634], [9.763, 6.62, 16.345]]}, "run_times": ["melt and quench of 2 cells with the learned potential PET-MAD, 64 runs (169 atoms): 4,422 to 5,879 s each on 4 vCPUs (AMD EPYC).", "r²SCAN relaxation, 128 runs (169 atoms): 109 to 1,428 s each on 16 vCPUs (AMD EPYC, Intel Xeon).", "HSE06 single point, 4 runs (169 atoms): 686 to 1,022 s each on 16 vCPUs (AMD EPYC)."]}